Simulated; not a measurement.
{"title": "A matched pair for the selective deposition of Mo: MoF₆, with no inhibitor, on NiSi(010) and on Si₃N₄", "precursor": "MoF₆ [molybdenum hexafluoride]", "co-reactant": "H₂ [hydrogen]", "series": ["Selective deposition: MoF₆ [molybdenum hexafluoride], with no inhibitor, on two surfaces. The first is each member in turn, and the second is amorphous Si₃N₄ with 4.3 NH₂ and 4.3 NH per nm²"], "method": "Plane-wave PAW DFT, on periodic slabs. Learned potentials quenched any glass and proposed the poses and paths, and r²SCAN+rVV10 refined the lowest, so it gives the structures, bond lengths and charges. The other functionals' energies are single points on those structures, with hybrids only where the slab has a gap. A lower pose or path may exist, and only a few sorts of first reaction were searched.", "known_errors": "Such calculations failed our test of whether they predict a measured selectivity. A kinetic rule, which we fixed beforehand, turned their energies into a call of growth on one surface, on the other, or with no selectivity. It was right for 22 of 50 published cases (44%), where always saying “no selectivity” is right for 25. Of the 25 selective cases it got 6 and had 3 backwards, and it called 9 of the other 25 selective. Where all the functionals agreed it was right for 19 of 38. On 24 further cases it got 11, as does that same guess. This tests the slabs, the energies and that rule together, and says nothing of any one energy's accuracy. The simpler comparisons of rates that are given here weren't tested themselves, and neither they nor the methods' agreement should be read as a forecast of whether or where a film grows. Each surface is one small, ideal patch, which is taken to stay as it is. A rate is that of the most reactive site that was found, however scarce, so a face with few such sites can seem as reactive as one with many. Steps, grain boundaries, dirt, later reactions, the precursor's decomposition in the gas and the growth of nuclei are left out, so a ratio of first steps' rates isn't a film's selectivity. This method's transition states missed our check against measurements: r²SCAN+rVV10 put 18 of 19, mostly of small molecules on silicon and metals, lower against the gas than experiments do, and was off by 0.38 eV on average (76% of their mean size, or 3.7 decades in a rate at 250 °C), and rev-vdW-DF2 by 0.30 eV (59%). A second check judged r²SCAN+rVV10's mean errors by pass marks that we fixed beforehand. Its measurements are mostly of small molecules, and its desorptions mostly of weakly bound ones, near 200 K. The 55 free-energy barriers to desorption from metals were 22% off, mostly too high, which passes, but is no better than guessing one value for all (rev-vdW-DF2 was 30% off, mostly too low, and misses). Without Au and Ag r²SCAN+rVV10's error is 32%, which would miss. The 31 on bare oxides and graphite were 18% off, which passes (rev-vdW-DF2 was 29% off, and misses). The 20 prefactors of desorption were 1.5 decades off, mostly too high, which only just passes, but is no better than guessing one value for all. The 16 free-energy barriers to a first reaction on metals were 26% off, mostly too low, which misses (rev-vdW-DF2 was 26% off, mostly too low, and misses). The 14 free-energy barriers to a layer's decomposition on metals were 51% off, mostly too high, which misses, and is no better than guessing one value for all (rev-vdW-DF2 was 50% off, and misses). The worst was four times too high, in a perfect layer that left its fragments no free site, and 3 more layers gave no value. The 10 chances that a precursor reacts at a collision were 4.2 decades off, too high in 8, which misses, and is no better than guessing one value for all (rev-vdW-DF2 was 4.0 decades off, too high in 8, and misses). About half of those references are our estimates from the dose that saturates a face, whereas the calculation is for its best site. The 12 chances that H₂ or CH₄ reacts at a collision with a metal were 1.6 decades off, too high in 12, which passes (rev-vdW-DF2 was 1.0 decades off, too high in 10, and passes). The 43 full layers' densities were 27% off, which misses. On metals the outcome was right for 42 of 43 molecules that react on heating, and 18 of 27 that leave whole, which misses. Another 5 of its slowest cases hadn't ended. No rate was checked for a precursor of Mo, Ru or Hf, on a native oxide, or for any precursor on a layer. The NiSi(010) slab isn't in its lowest form. The values here count from the slab as it was prepared, unless they say otherwise. We didn't test whether a state has taken a lower form. The Si₃N₄ slab isn't in its lowest form. The values here count from the slab as it was prepared, unless they say otherwise.", "definitions": "Energies are electronic ones, in eV, with no zero-point term. A binding energy, a top and a reaction energy count from the surface and the molecule apart, and are negative where they lie lower. A reaction's top is its highest saddle, or what stands in for one, and its products may lie higher still. Its barrier is that top above the whole molecule's bound state, as it's given. No barrier was searched between that state and the gas or a path's start, so the desorption barrier is taken as the binding's size. A reaction's values are those of the site where its path was followed, and its product may lie lower at another. A table of the fastest reaction's rates takes each method's own fastest at each temperature. A star marks what is bound to the surface, and ·H a molecule or ligand that has taken up a hydrogen.", "rates": {"about": "Rates are by transition-state theory, from each named method's energies on r²SCAN+rVV10's structures, with a value for each temperature. The spread is the range of the methods' logarithms. rev-vdW-DF2 and optB88-vdW are close kin, so their agreement shows little. Gases are ideal, with their translation, rigid rotation, symmetry number and spin. Calculated vibrations are r²SCAN+rVV10's harmonic ones, of the whole molecule and of the surface's light atoms that it engages. A small imaginary one counts as real, and any under 50 cm⁻¹ is raised to that. Estimated vibrations come from a rule of ours, which turns a gas's rigid motions into soft vibrations and is fitted to calculated ones, so their prefactors are only typical ones. On 919 calculated states, most of them outside that fit, it misses the free energy's thermal part by 12% on average (about 13-fold in a rate at 280 °C), and by far more with bulky ligands, so it's shifted to match a like calculated state where there is one. Every site is taken to cover 0.2 nm², to match the calculated one, to ignore its neighbours and to trap each molecule that strikes it while it's empty. Desorption follows from that by detailed balance. “At once” marks a constant over kT/h, about 10¹³ s⁻¹, where this theory fails and no spread is given. A reaction's rate is how fast an unreacted site is converted for good, if that were its only reaction. A product can fall back until its by-product leaves, or until a further step uses it up, which is assumed to take a second. Only the time that a site spends unreacted is counted, so a rate can exceed that step's. An H atom that splits off an arriving molecule on a metal is assumed not to return. The rate includes the wait for a molecule, so it can't exceed the collisions, and methods that all reach that limit may still differ on the barrier. Tunnelling, other conformers and a weakly bound molecule's free gliding are left out, so the spread isn't the whole error. These are single steps on an ideal face, and not rates of growth.", "celsius": [250, 400, 550], "pressures_Pa": {"precursor": 10, "co-reactant": 100}}, "surfaces": {"NiSi(010)": {"is": "bare NiSi(010), in the setting Pnma, whose b is the shortest axis", "note": "This five-layer slab takes a (1×2) distortion of up to 0.5 Å, which is calculated and not a measured one, and an adsorbate can change it.", "work_function_eV": {"r²SCAN+rVV10": 4.78}}, "Si₃N₄": {"is": "amorphous Si₃N₄ with 4.3 NH₂ and 4.3 NH per nm²", "note": "This is one patch of 1.2 nm² of one glass, whose sites differ from each other and from other patches'. Its top has tetrahedra that share an edge, which may be unusually reactive.", "slab's_band_edges_from_the_vacuum_eV": {"r²SCAN+rVV10": {"highest_filled": -4.53, "lowest_empty": -0.76}, "HSE06-D3(BJ)": {"highest_filled": -5.15, "lowest_empty": -0.75}}}}, "precursor_on_the_clean_surfaces": {"NiSi(010)": {"cell": "1.13 nm², 80 atoms before the gas, 3×3 k-points and 570 eV", "doubts": ["Some of these results are doubtful; see the notes after them."], "whole_molecule": {"held_by": "2 bonds between its F and the face's Si and 1 bond between its F and the face's Ni", "shortest_distances_Å": {"its F to the face's Si": 1.67, "its F to the face's Ni": 2.12}, "its_most_stretched_bond": "Mo–F, by 23%", "bader_charge_of_the_bound_molecule_e": -1.78, "binding_energy_eV": {"r²SCAN+rVV10": -3.54, "rev-vdW-DF2": -2.55, "optB88-vdW": -2.77, "spread": "0.99 eV (28%)"}, "vibrations": "calculated", "desorption": {"log10_prefactor_per_second_at_400_C": 15.5, "log10_rate_constant_per_second": {"r²SCAN+rVV10": [-17.4, -10.1, -5.4], "rev-vdW-DF2": [-7.8, -2.6, 0.7], "optB88-vdW": [-9.9, -4.2, -0.7], "spread": [9.6, 7.5, 6.1]}}}, "reactions": [{"equation": "MoF₆ → MoF₅* + F*", "r²SCAN+rVV10": {"reaction_energy_eV": -3.73}, "notes_on_the_results": {"doubts": ["No path was found."]}}], "notes_on_the_results": {"doubts": ["The bound molecule has a bond far longer than in the gas (Mo–F, by 23%), so it's only loosely called whole.", "The search for poses also met a reacted state (MoF₆ → MoF₄* + F* + F*) at about -4.0 eV in r²SCAN+rVV10, below the bound molecule and every product on the surface that is given. No path to it is given, so the molecule may be held more firmly than these values and rates suggest."]}}, "Si₃N₄": {"cell": "1.16 nm², 105 atoms before the gas, 1×1 k-points and 570 eV", "whole_molecule": {"held_by": "1 bond between its Mo and the face's N and 4 hydrogen bonds between its F and the face's H", "shortest_distances_Å": {"its Mo to the face's N": 2.32, "its F to the face's H": 2.12}, "bader_charge_of_the_bound_molecule_e": -0.38, "binding_energy_eV": {"r²SCAN+rVV10": -1.23, "rev-vdW-DF2": -0.95, "optB88-vdW": -1.14, "HSE06-D3(BJ)": -1.15, "spread": "0.28 eV (23%)"}, "vibrations": "calculated", "desorption": {"log10_prefactor_per_second_at_400_C": 17.3, "log10_rate_constant_per_second": {"r²SCAN+rVV10": [7.0, 9.3, 10.8], "rev-vdW-DF2": [9.7, 11.4, 12.5], "optB88-vdW": [7.9, 10.0, 11.3], "HSE06-D3(BJ)": [7.8, 9.9, 11.3], "spread": [2.7, 2.1, 1.7]}}}, "fastest_reaction_by_r²SCAN+rVV10_at_400_C": {"equation": "N–H* + MoF₆ → N–MoF₅* + HF", "doubts": ["Some of these results are doubtful; see the notes after them."], "sort": "exchange of its F with the face's N–H", "lengths_at_its_top_Å": {"N–H, parting": 1.43, "Mo–F, parting": 1.9, "Mo–N, forming": 2.2}, "barrier_eV": {"r²SCAN+rVV10": 0.59, "rev-vdW-DF2": 0.58, "optB88-vdW": 0.62, "HSE06-D3(BJ)": 0.6, "spread": "0.04 eV (7%)"}, "reaction_energy_with_the_by_product_in_the_gas_eV": {"r²SCAN+rVV10": -0.37, "rev-vdW-DF2": -0.33, "optB88-vdW": -0.47, "HSE06-D3(BJ)": -0.64, "spread": "0.31 eV (84%)"}, "desorption_barrier_of_the_by_product_eV": {"r²SCAN+rVV10": 0.44, "rev-vdW-DF2": 0.39, "optB88-vdW": 0.44, "HSE06-D3(BJ)": 0.35, "spread": "0.09 eV (20%)"}, "vibrations": "calculated", "log10_prefactor_per_second_at_400_C": 12.1, "notes_on_the_results": {"doubts": ["Another proposed path, which might be lower, came to nothing in DFT."]}}, "other_reactions": [{"equation": "MoF₆ → MoF₅* + F*, opening one of the face's Si–N bonds", "r²SCAN+rVV10": {"reaction_energy_eV": -1.85}, "notes_on_the_results": {"doubts": ["At 400 °C its product mostly falls back."]}}]}}, "co_reactant_on_the_clean_surface": {"NiSi(010)": {"cell": "1.13 nm², 80 atoms before the gas, 3×3 k-points and 510 eV", "whole_molecule": {"held_by": "no bond or hydrogen bond, going by distances", "shortest_distances_Å": {"its H to the face's Ni": 1.68}, "its_most_stretched_bond": "H–H, by 10%", "bader_charge_of_the_bound_molecule_e": -0.03, "binding_energy_eV": {"r²SCAN+rVV10": -0.33, "rev-vdW-DF2": -0.17, "optB88-vdW": -0.1, "spread": "0.23 eV (70%)"}, "vibrations": "calculated", "desorption": {"log10_rate_constant_per_second": {"r²SCAN+rVV10": [12.7, "at once", "at once"], "rev-vdW-DF2": ["at once", "at once", "at once"], "optB88-vdW": ["at once", "at once", "at once"]}}}, "fastest_reaction_by_r²SCAN+rVV10_at_400_C": {"equation": "H₂ → H* + H*", "doubts": ["Some of these results are doubtful; see the notes after them."], "sort": "scission of its H–H bond", "lengths_at_its_top_Å": {"H–H, parting": 1.44}, "bader_charge_of_the_gas's_atoms_at_its_end_e": -1.34, "barrier_eV": {"r²SCAN+rVV10": 0.45, "rev-vdW-DF2": 0.42, "optB88-vdW": 0.44, "spread": "0.03 eV (7%)"}, "top_eV": {"r²SCAN+rVV10": 0.12, "rev-vdW-DF2": 0.24, "optB88-vdW": 0.34, "spread": "0.22 eV (183%)"}, "reaction_energy_eV": {"r²SCAN+rVV10": -1.33, "rev-vdW-DF2": -1.05, "optB88-vdW": -1.06, "spread": "0.28 eV (21%)"}, "vibrations": "calculated", "log10_prefactor_per_second_at_400_C": 12.9, "notes_on_the_results": {"doubts": ["By r²SCAN+rVV10 at 400 °C its H could return within a second, so its rate holds only if that H is carried off.", "Its reaction energy is that of a lower form of the product, to which no way was calculated."]}}, "log10_rate_of_the_fastest_reaction_per_site_per_second": {"r²SCAN+rVV10": [2.9, 3.2, 3.3], "rev-vdW-DF2": [1.7, 2.2, 2.6], "optB88-vdW": [0.8, 1.5, 2.0], "spread": [2.1, 1.7, 1.3]}}}, "co_reactant_on_what_the_precursor_leaves_at_250_C": {"Si₃N₄": {"the_fragment": "It's the product of N–H* + MoF₆ → N–MoF₅* + HF. The fragment is taken as given. By r²SCAN+rVV10 at 250 °C and 10 Pa it forms at 10^4.0 s⁻¹ for each site. That first reaction has doubts of its own. An atom that is called the face's may be the fragment's.", "cell": "1.16 nm², 110 atoms before the gas, 1×1 k-points and 570 eV", "whole_molecule": {"held_by": "no bond or hydrogen bond, going by distances", "shortest_distances_Å": {"its H to the face's Si": 3.14}, "bader_charge_of_the_bound_molecule_e": 0.0, "binding_energy_eV": {"r²SCAN+rVV10": -0.08, "rev-vdW-DF2": -0.09, "optB88-vdW": -0.11, "HSE06-D3(BJ)": -0.1, "spread": "0.03 eV"}, "vibrations": "calculated", "desorption": {"log10_prefactor_per_second_at_400_C": 12.4, "log10_rate_constant_per_second": {"r²SCAN+rVV10": [12.7, 12.6, 12.6], "rev-vdW-DF2": [12.6, 12.6, 12.5], "optB88-vdW": [12.4, 12.4, 12.4], "HSE06-D3(BJ)": [12.5, 12.5, 12.4], "spread": [0.3, 0.2, 0.2]}}}, "fastest_reaction_by_r²SCAN+rVV10_at_400_C": {"equation": "MoF₅* + H₂ → MoHF₄* + HF", "doubts": ["Some of these results are doubtful; see the notes after them."], "sort": "transfer of its hydrogen to the fragment's F", "lengths_at_its_top_Å": {"H–H, parting": 2.05, "Mo–F, parting": 3.18, "Mo–H, forming": 1.65}, "barrier_eV": {"r²SCAN+rVV10": 0.89, "rev-vdW-DF2": 0.95, "optB88-vdW": 1.01, "HSE06-D3(BJ)": 0.98, "spread": "0.12 eV (13%)"}, "top_eV": {"r²SCAN+rVV10": 0.81, "rev-vdW-DF2": 0.86, "optB88-vdW": 0.9, "HSE06-D3(BJ)": 0.88, "spread": "0.09 eV (11%)"}, "reaction_energy_with_the_by_product_in_the_gas_eV": {"r²SCAN+rVV10": 1.25, "rev-vdW-DF2": 1.23, "optB88-vdW": 1.31, "HSE06-D3(BJ)": 0.86, "spread": "0.45 eV (36%)"}, "the_same_with_the_product_settled_to_a_lower_form_which_the_rates_do_not_use_eV": {"r²SCAN+rVV10": 1.02, "rev-vdW-DF2": 0.99, "optB88-vdW": 1.09, "HSE06-D3(BJ)": 0.54, "spread": "0.55 eV (54%)"}, "desorption_barrier_of_the_by_product_eV": {"r²SCAN+rVV10": 0.64, "rev-vdW-DF2": 0.59, "optB88-vdW": 0.63, "HSE06-D3(BJ)": 0.6, "spread": "0.05 eV (8%)"}, "vibrations": "calculated", "log10_prefactor_per_second_at_400_C": 9.0, "notes_on_the_results": {"doubts": ["Its saddle is very loose, or another motion's."]}}, "log10_rate_of_the_fastest_reaction_per_site_per_second": {"r²SCAN+rVV10": [-6.8, -4.6, -3.3], "rev-vdW-DF2": [-7.2, -5.0, -3.6], "optB88-vdW": [-7.6, -5.2, -3.8], "HSE06-D3(BJ)": [-7.3, -5.1, -3.7], "spread": [0.8, 0.6, 0.5]}}}, "comparison": {"about": "These are calculated steps on ideal slabs, and no forecast of whether or where a film grows, even where the methods agree. A rule that we built on such steps called 22 of 50 published cases of selective deposition rightly (44%), where always saying “no selectivity” gets 25. What follows comes from the same states as the rates above. The precursor's uptake is how often an empty site gains it for at least a second. Where the bound molecule stays that long, every collision is assumed to count, less any that a calculated saddle before that state turns back. Otherwise it's the collisions times the chance of its likeliest reaction that leaves its central atom there. It has a range where a product can fall back or carry that atom off, or where the whole molecule, if it ignored its neighbours, would fill most sites but leaves within a second, as the further step that uses that state up takes a second or no time. Where r²SCAN+rVV10 has a by-product leave within that second, its calculated exit is the further step, and gives no range.", "log10_of_the_precursor's_uptake_on_NiSi(010)_over_that_on_Si₃N₄": {"r²SCAN+rVV10": [0.2, 1.0, 1.7], "rev-vdW-DF2": [2.2, 2.9, null], "optB88-vdW": [0.5, 1.8, "1.4 to 2.4"], "spread": [2.0, 1.9, 0.7]}, "at_400_C": "By r²SCAN+rVV10, on NiSi(010) the precursor binds by 3.5 eV and stays, and is assumed to be taken up at every collision, which is an upper limit, as any barrier on its way in is left out. On NiSi(010) its bound state already has a bond far longer than in the gas, and so is partly reacted. On Si₃N₄ the precursor is taken up by reacting (N–H* + MoF₆ → N–MoF₅* + HF), at about 10^3 s⁻¹. Its calculated uptake is at least tenfold faster on NiSi(010) by all 3 methods. It's over 1 s⁻¹ on both by all 3 methods."}, "run_times": {"about": "Measured hours of all the calculations that this pair draws on, most of which other records share. A card is a GPU.", "programs": ["dft", "dft", "PET-MAD-S 1.6.0", "simple-dftd3 1.7"], "r²SCAN+rVV10": {"core_hours": 703.77}, "rev-vdW-DF2": {"core_hours": 21.71}, "optB88-vdW": {"core_hours": 21.58}, "HSE06-D3(BJ)": {"core_hours": 2.89, "card_hours": 0.09}, "searches, and other runs": {"core_hours": 150.73, "card_hours": 0.1}}}